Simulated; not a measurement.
{"formula": "ZrTiCo2Ir2Zn2", "space_group": "P-4m2", "property": "electric field gradients and quadrupole couplings", "method": {"name": "r²SCAN", "program": "dft", "known_error": "These runs use the DFT code's usual PAW data, as the ground state did."}, "notes": ["The gradients are for atoms at rest. Vzz is the tensor's principal value of largest size. A coupling is the size of eQVzz/h, for the isotope's tabulated quadrupole moment Q (Stone, IAEA, INDC(NDS)-0833, 2021). A site's number counts its element's sites in the structure's order.", "Spin–orbit coupling is left out, which can move the gradients at and beside Ir. In our tests it moved some heavy elements' by next to nothing, and Bi's in Bi₂Se₃ by over half.", "The remaining notes are on the crystal's structure and ground state.", "r²SCAN puts the magnetic metals Cr, Fe and Co too low in energy beside many of their compounds, so one that has been made can seem unstable, most of all where that element is among its competing phases.", "r²SCAN can give a metal moments that are too large, or that the real one lacks, and can choose the wrong order."], "caution": "Some of these results are doubtful; see the notes after them.", "structure": {"cell": {"a": 4.247, "c": 6.272}, "sites": [["Zr", "1a", 0, 0, 0], ["Ti", "1c", 0.5, 0.5, 0.5], ["Co", "2g", 0, 0.5, 0.264], ["Ir", "2g", 0, 0.5, 0.7368], ["Zn", "1b", 0.5, 0.5, 0], ["Zn", "1d", 0, 0, 0.5]], "relaxed_in": "r²SCAN", "starting_structure": "a calculated one from the Open Quantum Materials Database"}, "values": {"sites": {"Zr": {"Vzz_1e21_V_per_m2": null}, "Ti": {"Vzz_1e21_V_per_m2": 0.25, "asymmetry": 0.6, "isotope": "49Ti", "quadrupole_coupling_size_MHz": 1.47, "highest_NQR_line_MHz": 0.304}, "Co": {"Vzz_1e21_V_per_m2": 0.68, "asymmetry": 0.06, "isotope": "59Co", "quadrupole_coupling_size_MHz": 6.92, "highest_NQR_line_MHz": 1.48}, "Ir": {"Vzz_1e21_V_per_m2": 3.36, "asymmetry": 0.68, "isotope": "191Ir", "quadrupole_coupling_size_MHz": 66.3, "highest_NQR_line_MHz": 35.6}, "Zn1": {"Vzz_1e21_V_per_m2": null}, "Zn2": {"Vzz_1e21_V_per_m2": -0.45, "asymmetry": 0.08, "isotope": "67Zn", "quadrupole_coupling_size_MHz": 1.31, "highest_NQR_line_MHz": 0.394}}}, "ground_state": {"method": "r²SCAN", "program": "dft", "energy_above_hull_meV_per_atom": 67, "magnetic_order": "antiferromagnetic"}, "notes_on_the_results": {"notes": ["In 10²¹ V/m², Vzz comes out as +0.32 (asymmetry 0.06) at Zr and −0.13 (asymmetry 0.24) at Zn1. That isn't given as a value, since it changes much with the k-points.", "At Ir, a coarser mesh of k-points changes the gradient by 14%.", "By Löwdin's projections in the DFT code, Ir's d orbitals hold 8.21 electrons, and dxy + dx²−y² − (dxz + dyz)/2 − dz² is −0.01, with z along the axis of Vzz. These counts move charge from anions to cations, so they compare only between sites with like neighbours, and to about 0.03 electron. A positive imbalance makes Vzz more positive, but uneven p orbitals, which aren't counted, often outweigh it.", "The gradient at Ir is less sure than the known error says.", "At Ti, Co and Zn2, a coarser mesh of k-points may change the gradient by up to a quarter, or by 0.04 × 10²¹ V/m² where it is small.", "The gradients are those of the magnetic state, whose order, uneven filling of the orbitals or slight distortion can give a site a gradient or an asymmetry that the structure's symmetry forbids. Where it makes a site's atoms differ, the largest is given. Vzz runs from +3.07 to +3.36 at Ir and from −0.67 to +0.68 at Co. An NQR line leaves out the hyperfine field of that order, which would split it."]}, "run_times": {"this_property": ["r²SCAN single point with electric field gradients (16 atoms, 800 k-points, spin-polarised): 96 s on 16 vCPUs (Intel Xeon).", "r²SCAN single point with electric field gradients on a coarser k-mesh as a check (16 atoms, 400 k-points, spin-polarised): 2.8 min on 16 vCPUs (Intel Xeon).", "r²SCAN single point (16 atoms, 384 k-points, spin-polarised): 2.2 min on 16 vCPUs (AMD EPYC).", "Together these used 1.8 vCPU-hours."]}}